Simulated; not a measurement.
{"formula": "Pr2Co6Al19", "space_group": "C2/m", "property": "relaxed structure and formation energy", "method": {"name": "r²SCAN", "program": "our DFT code", "known_error": "On compounds of trivalent lanthanides with 4f in the core in our tests, it missed measured volumes by 1.5% and five formation enthalpies by 0.1 eV per atom on average. Its competing phases and elements may have used any of our builds. Put on one zero, their energies agreed within 0.13 meV per atom in nine of ten, but about one magnetic run in fifty ended in another state."}, "notes": ["A learned potential took the relaxation's first steps, and DFT finished it. No distortion of lower symmetry was looked for, except any that an order of spins or orbitals brings, so the crystal may be unstable against one.", "The hull is built from a list of measured and predicted phases of these elements, in the same method. Most of those were relaxed by a learned potential and then loosely by DFT, which in a few left the potential's cell as it was.", "The states at the Fermi level are averaged over about 0.1 eV.", "A label such as Pr1 counts that element's sites, in the structure's order.", "The formation energy is relative to double hcp Pr, ferromagnetic fcc Co (lower in r²SCAN than its usual form) and fcc Al.", "Our list of phases has no other structure of this formula, so none was compared.", "Pr is calculated as trivalent, with its 4f electrons held in the core, so their moment and levels are left out. Its PAW file is pslibrary's, regenerated with an added f projector that was set by agreement with VASP.", "Holding 4f in the core leaves false steps in formation energy from one lanthanide to the next. The energy above the hull mostly cancels these steps. r²SCAN puts the magnetic metals Cr, Fe and Co too low in energy beside many of their compounds, so one that has been made can seem unstable, most of all where that element is among its competing phases. In our tests, the formation energies of CoSb, Co₂P, Zr₂Co, HfCo₂, FeGe, FeSi and Cr₃Si lay about 0.1 to 0.2 eV per atom above measured ones, but those of Pt's alloys with Cr or Fe (CrPt₃, FePt, FePt₃ and Fe₃Pt) lay about as far below. A frozen 4f shell overstates the lanthanides' contraction."], "structure": {"cell": {"a": 17.526, "b": 12.029, "c": 8.18, "beta": 104.09}, "sites": [["Pr", "4i", 0.2202, 0, 0.227], ["Pr", "4i", 0.2213, 0, 0.7458], ["Co", "4i", 0.0607, 0, 0.4051], ["Co", "4i", 0.0609, 0, 0.9054], ["Co", "8j", 0.1154, 0.3008, 0.6695], ["Co", "8j", 0.12, 0.2998, 0.1878], ["Al", "4g", 0, 0.3296, 0], ["Al", "4i", 0.4136, 0, 0.8145], ["Al", "4i", 0.4198, 0, 0.364], ["Al", "8j", 0.0261, 0.3249, 0.3623], ["Al", "8j", 0.0516, 0.1169, 0.1549], ["Al", "8j", 0.0537, 0.1157, 0.6473], ["Al", "8j", 0.1338, 0.1767, 0.9421], ["Al", "8j", 0.1463, 0.1679, 0.4476], ["Al", "8j", 0.1584, 0.3875, 0.9479], ["Al", "8j", 0.1798, 0.3818, 0.464], ["Al", "8j", 0.2479, 0.2506, 0.7659]], "relaxed_in": "r²SCAN", "before_relaxation": {"source": "a measured one from the Crystallography Open Database", "space_group": "C2/m", "cell": {"a": 17.603, "b": 12.105, "c": 8.24, "beta": 103.9}, "sites": [["Pr", "4i", 0.2199, 0, 0.2283], ["Pr", "4i", 0.2206, 0, 0.7426], ["Co", "4i", 0.0616, 0, 0.4056], ["Co", "4i", 0.0619, 0, 0.906], ["Co", "8j", 0.1163, 0.3016, 0.6739], ["Co", "8j", 0.12, 0.3008, 0.1889], ["Al", "4g", 0, 0.3308, 0], ["Al", "4i", 0.4137, 0, 0.818], ["Al", "4i", 0.4184, 0, 0.3523], ["Al", "8j", 0.0258, 0.3256, 0.3649], ["Al", "8j", 0.0523, 0.1174, 0.1548], ["Al", "8j", 0.0539, 0.1164, 0.6488], ["Al", "8j", 0.1375, 0.1748, 0.9439], ["Al", "8j", 0.1469, 0.1681, 0.448], ["Al", "8j", 0.1632, 0.3875, 0.953], ["Al", "8j", 0.1798, 0.3837, 0.4652], ["Al", "8j", 0.2483, 0.2506, 0.7617]]}}, "values": {"formation_energy_eV_per_atom": -0.447, "energy_above_hull_meV_per_atom": 0, "band_gap_eV": 0.0, "states_at_fermi_level_per_eV_per_atom": 0.26, "unenhanced_sommerfeld_coefficient_mJ_per_K2_per_mol_of_atoms": 0.6, "density_g_per_cm3": 4.56, "volume_Å3_per_atom": 15.49, "magnetic_order_without_4f_moments": "none", "dimensions_of_bonding": 3, "is_polar": false, "nearest_neighbours_Å": {"Co–Al": 2.31, "Pr–Al": 3.05}, "neighbours": {"Pr1 and Pr2": "13 Al at 3.05 to 3.40 Å, 4 Co at 3.34 to 3.68 Å and 1 Pr at 3.94 Å", "Co1 and Co2": "8 Al at 2.37 to 2.52 Å, 2 Co at 2.89 to 2.93 Å and 2 Pr at 3.34 to 3.45 Å", "Co3": "9 Al at 2.34 to 2.64 Å", "Co4": "9 Al at 2.31 to 2.60 Å", "Al1": "2 Co at 2.31 Å (162° apart) and 10 Al at 2.77 to 3.11 Å", "Al2": "2 Co at 2.48 Å (153° apart), 8 Al (2 at 2.77, 2 at 2.84 and 4 at 2.90 Å) and 1 Pr at 3.28 Å", "Al3": "2 Co at 2.47 Å (151° apart), 9 Al at 2.81 to 3.13 Å and 1 Pr at 3.40 Å", "Al4": "3 Co (2 at 2.45 and 1 at 2.63 Å) and 9 Al at 2.63 to 3.12 Å", "Al5": "4 Co at 2.37 to 2.52 Å, 7 Al at 2.62 to 3.12 Å and 1 Pr at 3.19 Å", "Al6": "4 Co at 2.39 to 2.51 Å, 6 Al at 2.58 to 2.87 Å and 1 Pr at 3.17 Å", "Al7 and Al8": "3 Co at 2.46 to 2.64 Å, 7 Al at 2.57 to 3.23 Å and 2 Pr at 3.19 to 3.26 Å", "Al9": "2 Co at 2.45 and 2.46 Å, 7 Al at 2.57 to 3.01 Å and 2 Pr at 3.14 and 3.16 Å", "Al10": "2 Co at 2.44 and 2.45 Å, 8 Al at 2.64 to 3.02 Å and 2 Pr at 3.05 and 3.07 Å", "Al11": "2 Co at 2.33 and 2.34 Å (170° apart), 8 Al at 2.87 to 3.01 Å and 2 Pr at 3.05 Å [distorted cuboctahedron]"}, "lowest_mixture_of_other_formulas": [{"formula": "PrCo2Al8", "space_group": "Pbam", "share_of_atoms": 0.815, "formation_energy_eV_per_atom": -0.44, "structure_is_from": "the Materials Project"}, {"formula": "CoAl", "space_group": "Pm-3m", "share_of_atoms": 0.099, "formation_energy_eV_per_atom": -0.537, "structure_is_from": "the Materials Project"}, {"formula": "Co2Al5", "space_group": "P6_3/mmc", "share_of_atoms": 0.086, "formation_energy_eV_per_atom": -0.408, "structure_is_from": "the Materials Project"}], "energy_above_that_mixture_meV_per_atom": -1}, "measured": ["Measured at an unlisted temperature: a = 17.603 Å, b = 12.105 Å, c = 8.240 Å and β = 103.90° (Tougait et al., Journal of Solid State Chemistry 178, 3639, 2005; COD 1528932). The relaxed volume is 1.9% smaller. In the measured cell, the relaxed fractional coordinates put every atom within 0.10 Å of its measured place.", "Measured: volume 15.78 Å³/atom (diffraction)."], "notes_on_the_results": {"notes": ["The relaxed crystal is itself among the listed phases, one from the Materials Project, and the Materials Project or the COD lists a sample in its space group.", "No lower state came from starting with parallel or opposed spins."]}, "run_times": {"relaxation_and_ground_state": ["The learned potential PET-OMat, first guess at the structure, which DFT may not use (54 atoms): 12 s on 4 vCPUs (AMD EPYC).", "Our DFT code, r²SCAN single point, 12 runs: from 12 s (54 atoms, 45 k-points, light settings) to 1.8 min (108 atoms, 24 k-points, spin-polarised, light settings) on 16 vCPUs (AMD EPYC), summing to 8.7 min.", "Our DFT code, r²SCAN relaxation (54 atoms, 45 k-points, 5 steps): 32 s on 16 vCPUs (AMD EPYC).", "Our DFT code, r²SCAN single point with band energies (54 atoms, 60 k-points, bands at 89 k-points): 64 s on 16 vCPUs (AMD EPYC).", "Together these used 2.7 vCPU-hours."]}}